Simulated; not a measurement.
{"formula": "Y2Ir5B4", "space_group": "Fmmm", "property": "surface energy and work function", "of": {"face": "(1 1 1)", "termination": "half a plane of Ir, with Y at 0.62 Å beneath it as cut"}, "method": {"name": "r²SCAN on a slab", "program": "dft", "known_error": "In our r²SCAN tests, work functions were 0.2 eV too low on average and up to 0.7 (37 faces of 16 crystals), and five elements' mean surface energies within 21% of measurement; compounds' are untested."}, "notes": ["The surface stress is rough: in our test on one face of a metal, it went from 0.8 to 1.9 N/m with the mesh and the thickness.", "The cut leaves half of one plane on each side, and a face that ends in a whole plane can have very different values.", "The cut breaks 23.3 Y–Ir (3.06 to 3.21 Å), 11.6 Ir–B (2.12 to 2.24 Å), 11.6 Ir–Ir (2.74 to 2.84 Å), 11.6 Y–B (3.13 Å) and 2.9 Y–Y (3.18 Å) bonds per nm², for the two new faces together.", "The slab is bare and stoichiometric. A learned potential (PET-OMat) chose its cut and starting positions, from which r²SCAN relaxed it. A reconstruction may have been missed, and no other thickness was tried.", "The values leave out spin–orbit coupling."], "values": {"surface_energy_J_per_m2": 2.25, "work_function_eV": 3.89, "tensile_surface_stress_averaged_over_directions_N_per_m": 1.6, "outer_atoms_move_out_from_slab_middle_A": {"Ir": -0.17}}, "structure": {"cell": {"a": 5.479, "b": 9.722, "c": 11.366}, "sites": [["Y", "8i", 0, 0, 0.3602], ["Ir", "4a", 0, 0, 0], ["Ir", "8e", 0.25, 0.25, 0], ["Ir", "8f", 0.25, 0.25, 0.25], ["B", "16m", 0, 0.1559, 0.1331]], "relaxed_in": "r²SCAN", "starting_structure": "a calculated one, made by putting other elements into a structure from the Materials Project or the Crystallography Open Database and relaxing it with the learned potential PET-OMat", "slab": {"atoms": 66, "thickness_A": 13.2, "surface_cell": {"a": 7.48, "b": 9.27, "gamma": 97.2}}}, "ground_state": {"method": "r²SCAN", "program": "dft", "energy_above_hull_meV_per_atom": 0, "magnetic_order": "none"}, "notes_on_the_results": {"notes": ["Another cut of this face gives 2.26 J/m², as the mean of its two sides."]}, "run_times": {"this_property": ["The learned potential PET-OMat, first guess at the structure, which DFT may not use (11 atoms): 12 s on 4 vCPUs (AMD EPYC).", "The learned potential PET-OMat, screening and relaxations of candidate slabs, 3 runs (at most 112 atoms): from 48 s (1 face) to 6.1 min (13 faces) on 16 vCPUs, summing to 7.9 min.", "r²SCAN relaxation in a fixed cell (33 atoms, 49 k-points, cell with vacuum, 5 steps): 1.8 min on 4 vCPUs (Intel Xeon 6975P-C).", "r²SCAN relaxation in a fixed cell (66 atoms, 28 k-points, cell with vacuum, 5 steps): 6 s on one H100 GPU.", "r²SCAN relaxation in a fixed cell, 3 runs (cell with vacuum): from 17 s (22 atoms, 49 k-points, 6 steps) to 1.9 min (33 atoms, 42 k-points, 7 steps) on 16 vCPUs, summing to 3.4 min.", "r²SCAN single point, 4 runs: from 62 s (11 atoms, 1,400 k-points) to 3.8 min (33 atoms, 100 k-points, cell with vacuum) on 4 vCPUs (Intel Xeon), summing to 12 min.", "r²SCAN single point, 6 runs: from 18 s (11 atoms, 1,200 k-points) to 78 s (66 atoms, 48 k-points, cell with vacuum) on 16 vCPUs, summing to 4.4 min.", "Together these used 5.1 vCPU-hours and 6 s of an H100.", "These runs were for 5 cuts of its faces together."]}}